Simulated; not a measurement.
{"kind": "a ferroelectric domain wall in a random alloy", "material": "Al₀.₉₂₆Mg₀.₀₃₇Hf₀.₀₃₇N", "phase": "wurtzite (P6₃mc), whose non-polar parent has flat hexagonal layers. That phase is assumed, and needn't be the stable one, nor switch in practice", "condition": "on its own relaxed lattice", "wall": "180° wall on (10-10), the zigzag inversion boundary IDB*", "method": "Plane-wave PAW DFT at 0 K, with no applied field and no zero-point energy, in the DFT code, whose builds are named with the runs below. The main method is r²SCAN+rVV10, on whose forces the structures were relaxed. The periodic cell has 216 sites and two walls, and is 24 Å long. It holds one random arrangement (number 1), with the guests spread evenly over the planes, and its lattice is the single domain's, relaxed in the host's shape. The wall's energy is the mean of four walls, from two cells in which the domains have changed places, so that the alloy's local preference for either domain cancels. One wall was then put at four places, 2.7 Å apart, which climbing elastic bands join, with the wall held flat, so that all the rows of atoms in one plane reverse together. A wall that moves row by row meets lower barriers. The learned potential PET-MAD proposed starts and steps. It relaxed 6 shaken copies of each single domain, 11 of each place of the wall and several starting paths for each band, and DFT tried the lowest. A copy of a single domain in which a row had reversed wasn't counted, though in a rich alloy one can be lower. The values in r²SCAN, PBEsol, LDA and HSE06 are single points on the main method's structures, stretched as each one's lattice of the pure host is, which tend to agree better than separate relaxations would. In a rich alloy the pure host's stretch leaves the other methods under stress. The DFT code's energies are on a shifted 2×2×1 k-mesh, at a cutoff of 540 eV (510 in HSE06). Its search for lower electronic states was on for each of those points, which were closed shells, without spin.", "numerical_checks": "One arrangement in a small cell is only a sample. Along one series of AlScN the wall's energy strayed from a smooth trend by up to about 20%. Barriers hold only for the cell that is named, since in AlN eight lone defects' effects on one changed by 100% of their mean size, on average, in a cell of twice the area.", "series": ["The 180° wall on (10-10), the zigzag inversion boundary IDB*, in AlN alloyed with Mg and Hf in the ratio 1:1, in arrangement 1, changing the share of its Al that is replaced", "The 180° wall on (10-10), the zigzag inversion boundary IDB*, in AlN with about 8% of its Al replaced, in arrangement 1, changing the guests"], "lab_check": "No measured barrier or binding energy was found, nor any directly measured wall energy, so those are unchecked. The main method met five of six marks on walls' structure and gap, which were set beforehand. At GaN's (10-10) wall one domain's Ga layers lie 7.5 pm along c from the other's N layers, against a measured 8 ± 1 (7% less), and the wall expands by 4.7 pm, against 0 ± 4, which is the miss (1.7% of the planes' spacing; Labat et al., doi:10.1021/acsnano.5b03857). That plane is lower than (11-20), as is seen. The gap there is unchanged within 0.4%, where luminescence suggests a fall of 0.55% (arXiv:1607.04036). That met its mark only barely, so small changes of a gap shouldn't be trusted. In GaN with 31% Sc, the steps between facing columns are 2% larger for the metals, and 15% smaller for N, than those imaged in a film that its authors modelled at that share (arXiv:2312.08645).", "wall_energy_mJ_per_m2": {"r²SCAN+rVV10": 232, "r²SCAN": 221, "PBEsol": 226, "LDA": 238, "HSE06": 222}, "mean_barrier_of_the_three_steps_in_both_directions_mJ_per_m2": {"r²SCAN+rVV10": 482, "r²SCAN": 481, "PBEsol": 442, "LDA": 465, "HSE06": 476}, "agreement": "The methods agree on the sign of the wall's energy, and span 7% of the largest value. The methods agree on the sign of the mean barrier to one step of the wall, and span 8% of the largest value.", "frame": "The wall lies in the xy plane, with the domain A above it and B below, and a step moves it upwards, so that B grows. From the non-polar parent, A's cations are shifted against its anions towards +x, and B's towards −x, and at a 90° wall both towards +z as well. A row is a line of atoms along x.", "steps": [{"band": 1, "cations_in_the_rows_that_reverse": {"Al": 12}, "barrier_upwards_and_downwards_eV": {"r²SCAN+rVV10": [2.972, 3.097], "r²SCAN": [2.971, 3.097], "PBEsol": [2.737, 2.868], "LDA": [2.843, 2.974], "HSE06": [2.935, 3.07]}}, {"band": 2, "cations_in_the_rows_that_reverse": {"Al": 11, "Hf": 1}, "barrier_upwards_and_downwards_eV": {"r²SCAN+rVV10": [2.795, 2.719], "r²SCAN": [2.793, 2.712], "PBEsol": [2.56, 2.488], "LDA": [2.657, 2.588], "HSE06": [2.75, 2.68]}}, {"band": 3, "cations_in_the_rows_that_reverse": {"Al": 11, "Mg": 1}, "barrier_upwards_and_downwards_eV": {"r²SCAN+rVV10": [2.625, 2.733], "r²SCAN": [2.623, 2.734], "PBEsol": [2.427, 2.533], "LDA": [2.499, 2.606], "HSE06": [2.597, 2.692]}}], "in_r²SCAN+rVV10": {"lattice_Å": {"a": 3.131, "c": 4.993}, "shift_between_the_domains_as_a_share_of_the_pure_host's": 0.995, "wall's_area_in_the_cell_Å2": 93.8, "pure_host's_wall_energy_mJ_per_m2": 257, "bonds_and_charges": {"about": "An ion's neighbours are the counter-ions within 1.27 times the mean of its three shortest bonds.", "in_a_single_domain": {"Al": {"ions_by_number_of_neighbours": {"4": 100}, "shortest_mean_longest_bond_Å": [1.829, 1.894, 1.968], "least_and_most_Bader_charge": [2.5, 2.5]}, "N": {"least_and_most_Bader_charge": [-2.5, -2.21]}, "Mg": {"ions_by_number_of_neighbours": {"4": 4}, "shortest_mean_longest_bond_Å": [1.999, 2.035, 2.065], "least_and_most_Bader_charge": [1.69, 1.69]}, "Hf": {"ions_by_number_of_neighbours": {"4": 4}, "shortest_mean_longest_bond_Å": [1.977, 2.028, 2.058], "least_and_most_Bader_charge": [2.32, 2.33]}}, "within_2.9_Å_of_the_walls": {"Al": {"ions_by_number_of_neighbours": {"4": 45}, "shortest_mean_longest_bond_Å": [1.815, 1.888, 2.012], "least_and_most_Bader_charge": [2.49, 2.51]}, "N": {"least_and_most_Bader_charge": [-2.51, -2.27]}, "Mg": {"ions_by_number_of_neighbours": {"4": 1}, "shortest_mean_longest_bond_Å": [2.012, 2.042, 2.113], "least_and_most_Bader_charge": [1.69, 1.69]}, "Hf": {"ions_by_number_of_neighbours": {"4": 2}, "shortest_mean_longest_bond_Å": [2.009, 2.028, 2.08], "least_and_most_Bader_charge": [2.34, 2.34]}}}}, "gap_on_the_k-mesh,_which_misses_Γ,_in_a_single_domain_and_with_the_walls_eV": {"r²SCAN+rVV10": [4.74, 4.35], "HSE06": [5.6, 5.22]}, "structure_in_r²SCAN+rVV10": {"about": "The atoms within 2.9 Å of the plane where the domains were joined, in Å.", "cell": [[9.987, 0.0, 0.0], [0.0, 9.394, 0.0], [0.04, 1.553, 24.465]], "atoms": ["Al -0.374 6.251 -1.821", "N 2.735 6.254 -1.832", "Al -0.380 0.002 -1.815", "N 2.729 -0.007 -1.758", "Al -0.376 3.150 -1.812", "N 2.740 3.155 -1.804", "Al 4.645 6.252 -1.813", "N 7.734 6.260 -1.821", "Al 4.650 0.009 -1.786", "N 7.733 0.001 -1.817", "Al 4.641 3.140 -1.799", "N 7.724 3.141 -1.839", "Al 2.117 7.790 -0.989", "N 0.202 7.826 -0.960", "Al 2.118 1.599 -0.993", "N 0.202 1.574 -0.960", "Al 2.157 4.710 -0.940", "N 0.230 4.699 -0.936", "Al 7.160 7.826 -0.965", "N 5.231 7.824 -0.925", "Al 7.151 1.572 -0.978", "N 5.222 1.582 -0.912", "Al 7.128 4.701 -0.970", "N 5.204 4.692 -0.917", "Al 0.255 7.787 0.920", "N 2.198 7.702 0.890", "Al 0.262 1.610 0.918", "N 2.203 1.693 0.885", "Al 0.325 4.701 0.950", "N 2.250 4.698 0.946", "Al 5.391 7.798 0.943", "N 7.307 7.829 0.934", "Al 5.397 1.602 0.946", "N 7.311 1.582 0.908", "Al 5.340 4.698 0.950", "N 7.258 4.690 0.904", "Hf 2.786 9.395 1.799", "N -0.181 9.399 1.819", "Al 2.855 3.184 1.819", "N -0.260 3.148 1.828", "Al 2.855 6.212 1.821", "N -0.259 6.248 1.831", "Al 7.857 9.412 1.807", "N 4.826 9.399 1.806", "Al 7.837 3.156 1.800", "N 4.748 3.129 1.826", "Al 7.830 6.230 1.810", "N 4.737 6.266 1.810"]}, "run_times": ["r²SCAN+rVV10 relaxation of the unit cell, with starts or steps proposed by the learned potential PET-MAD, and its Berry phases (4 atoms): 26 s on 8 vCPUs (AMD EPYC).", "r²SCAN+rVV10 relaxations and elastic bands of a clean wall in the DFT code, with starts or steps proposed by the learned potential PET-MAD (36 atoms): 259 s on 8 vCPUs (AMD EPYC).", "r²SCAN+rVV10 single points, with a search for lower electronic states (36 atoms): 39 s on 8 vCPUs (AMD EPYC).", "r²SCAN+rVV10 relaxations of the alloy's two single domains, in the DFT code, with starts or steps proposed by the learned potential PET-MAD (216 atoms): 251 s on 16 vCPUs (AMD EPYC).", "r²SCAN+rVV10 relaxations of the alloy with the wall at one place, in the DFT code, with starts or steps proposed by the learned potential PET-MAD, 5 runs (216 atoms): 166 to 259 s each on 16 vCPUs (AMD EPYC).", "r²SCAN+rVV10 elastic bands of one step of the wall, in the DFT code, with starts or steps proposed by the learned potential PET-MAD, 3 runs (216 atoms): 1,128 to 1,742 s each on 16 vCPUs (AMD EPYC).", "r²SCAN+rVV10 single points, with a search for lower electronic states (216 atoms): 1,124 s on 16 vCPUs (AMD EPYC).", "r²SCAN relaxation of the unit cell, with starts or steps proposed by the learned potential PET-MAD, and its Berry phases (4 atoms): 22 s on 8 vCPUs (AMD EPYC).", "r²SCAN single points, with a search for lower electronic states (216 atoms): 1,129 s on 16 vCPUs (AMD EPYC).", "PBEsol relaxation of the unit cell, with starts or steps proposed by the learned potential PET-MAD, and its Berry phases (4 atoms): 20 s on 8 vCPUs (AMD EPYC).", "PBEsol single points, with a search for lower electronic states (216 atoms): 250 s on 16 vCPUs (AMD EPYC).", "LDA relaxation of the unit cell, with starts or steps proposed by the learned potential PET-MAD, and its Berry phases (4 atoms): 17 s on 8 vCPUs (AMD EPYC).", "LDA single points, with a search for lower electronic states (216 atoms): 233 s on 16 vCPUs (AMD EPYC).", "HSE06 relaxation of the unit cell, with starts or steps proposed by the learned potential PET-MAD (4 atoms): 19 s on 8 vCPUs (AMD EPYC).", "HSE06 single points, with a search for lower electronic states (216 atoms): 130 s on one H200."]}